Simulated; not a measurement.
{"formula": "CuB2S4O16", "space_group": "P-1", "property": "vacancy", "of": {"defect": "Cu vacancy", "charge": 0}, "method": {"name": "r²SCAN supercell, relaxed in a fixed cell", "program": "dft", "known_error": "In 25 pure metals the vacancy's energy was 0.3 eV from the measured one on average and up to 1.1 eV off, and five vacancies other than O's in compounds with a gap were 0.2 to 1.1 eV too low; no alloy or metallic compound was checked, and of magnetic compounds only two oxides, whose O vacancies were 0.3 and 0.9 eV too high."}, "notes": ["It is in a ferromagnetic supercell of 115 atoms that repeats every 11.0 Å.", "In the compound the chemical potential of Cu is at most its element's, and wherever it is lower, the vacancy costs less by as much.", "Only the neutral defect was calculated, though in a crystal with a gap a charged one may cost less.", "The remaining notes are on the crystal's structure and ground state.", "r²SCAN can choose the wrong magnetic order, or give one to a crystal that really has none."], "caution": "Some of these results are doubtful; see the notes after them.", "structure": {"cell": {"a": 5.305, "b": 7.218, "c": 7.93, "alpha": 73.13, "beta": 70.89, "gamma": 85.53}, "sites": [["Cu", "1a", 0, 0, 0], ["B", "2i", 0.0976, 0.2751, 0.4642], ["S", "2i", 0.092, 0.42, 0.7502], ["S", "2i", 0.2818, 0.9918, 0.2947], ["O", "2i", 0.091, 0.072, 0.1966], ["O", "2i", 0.0826, 0.7351, 0.1049], ["O", "2i", 0.1062, 0.4221, 0.2917], ["O", "2i", 0.1802, 0.7944, 0.4338], ["O", "2i", 0.2139, 0.3558, 0.5725], ["O", "2i", 0.2817, 0.1201, 0.4176], ["O", "2i", 0.3003, 0.4877, 0.7926], ["O", "2i", 0.4516, 0.0328, 0.8121]], "relaxed_in": "r²SCAN", "starting_structure": "a measured one from the Crystallography Open Database"}, "values": {"formation_energy_with_its_atom_put_in_its_element_eV": 5.04, "the_same_with_no_atom_moved_eV": 5.5, "element_as": "fcc Cu (space group Fm-3m)", "change_of_net_moment_muB": null}, "ground_state": {"method": "r²SCAN", "program": "dft", "energy_above_hull_meV_per_atom": 0, "magnetic_order": "ferromagnetic", "kind_of_order_is_decided_in_this_method": false}, "notes_on_the_results": {"notes": ["Relaxing moves the nearest atoms: 4 O by under 0.01 Å on average.", "The crystal's gap in r²SCAN is 1.71 eV, and the vacancy leaves 2.0 holes in the valence band or near it. Further empty levels lie down to about 0.3 eV under the conduction band. Electrons or holes crowd the band of so small a cell, and an estimate of that, 0.36 eV, has been taken off the energy. Even so, the vacancy's energy can lie 0.5 eV from a lone one's.", "Many real oxides, nitrides and halides trap a hole on one or two anions beside a cation's vacancy, and a functional without exact exchange tends to spread it. So such a vacancy's empty levels may lie much deeper in the gap, and nothing here shows that it is a shallow acceptor.", "A learned potential (PET-OMat) gave DFT its first guess, and found no other low minimum by pushing the atoms around this vacancy. Four further starting structures for DFT had a new bond between two of the vacancy's anions. Those gave no clearly lower form.", "The net moment changed by −2.03 μB, which can't be trusted, since so small a cell shares the vacancy's electrons or holes between the two spins.", "The remaining notes are on the crystal's structure and ground state.", "The magnetic order is undecided, since the lowest states are too close to rank with confidence.", "Without a U, the gap in r²SCAN of a compound with moments on an open d shell can be several times too narrow."]}, "run_times": {"this_property": ["The learned potential PET-OMat, relaxations of a supercell with a vacancy (114 atoms, 1 defect position): 3.5 min on 16 vCPUs (AMD EPYC).", "r²SCAN relaxation in a fixed cell, 8 runs (8 k-points, spin-polarised): from 88 s (115 atoms, 7 steps) to 4.5 min (114 atoms, 14 steps) on 16 vCPUs (AMD EPYC), summing to 21 min.", "r²SCAN single point, 9 runs (spin-polarised): from 9 s (23 atoms, 40 k-points) to 3.9 min (114 atoms, 18 k-points) on 16 vCPUs, summing to 11 min.", "Together these used 9.4 vCPU-hours.", "Its runs, timed or not, include those on the perfect crystal, but not any shared ones behind its element's energy."]}}